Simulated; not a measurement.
{"material": "P4mm BaTiO₃(110), distorted by relaxation, on Fm-3m TiN(100)", "what": "A dielectric film's permittivity, and the inverse capacitance of its ideal interface, calculated in r²SCAN+rVV10", "check_against_measurements": "The interface capacitance from this method failed its check against measurements, so it is only an ideal, abrupt interface's and shouldn't be taken for a real device's. On six measured capacitors it did worse than guessing, being about 60 m²/F too low for two of amorphous Al₂O₃, for which sapphire stood in, and from 7 too low to 9 too high for the others. The permittivities were far better than guessing, but also missed the bars that were set beforehand: the static one through a few crystals with soft modes, and the electronic one narrowly.", "cell": {"method": "Both lattices are from r²SCAN+rVV10 in VASP, and the electrode is strained to fit the film. This is the pair's smallest fit, whose faces needn't be those that would grow. The learned potential PET-MAD, with D3's dispersion, relaxed 32 placings and chose the endings and how the two lie. r²SCAN+rVV10 in our DFT code then relaxed the stack to 0.01 eV/Å, within any symmetry that it nearly had, and with the electrode's last 3 Å held where that potential left it. The DFT runs have no spin. It wasn't searched for unstable modes, and nothing tests whether the two would react.", "film": {"bulk_lattice_lengths_A": [3.976, 3.976, 4.038], "atoms": 120, "thickness_between_outer_atoms_A": 22.3, "plane_at_the_interface_before_relaxing": "3 O"}, "electrode": {"bulk_lattice_lengths_A": [4.233, 4.233, 4.233], "atoms": 80, "thickness_between_outer_atoms_A": 8.9, "plane_at_the_interface_before_relaxing": "8 Ti and 8 N", "strain_in_the_plane": "−0.4% and −4.6%"}, "shortest_distance_across": "1.84 Å, from the electrode's Ti to the film's O"}, "warnings": ["Some of these results are doubtful; see the notes after them."], "with_frozen_ions": {"method": "r²SCAN+rVV10, with electrons and then holes drawn in by a charged sheet over the film. The ions are frozen.", "program": "our DFT code", "no_value": "The gate changed the filling of the film's own levels by more than our limit, which is 2% of the added carriers, with both electrons and holes. That says nothing of a real stack's leakage, since this functional's gaps are too narrow and the levels may belong to the film's cut faces."}, "bulk_crystal": {"method": "The dielectric response of the film's bulk crystal in r²SCAN+rVV10, along the film's normal, at 0 K and in a fixed cell", "program": "our DFT code", "known_error": "Against measurements, the electronic value was 5% too high on average (41 crystals). The static one was a median of 5% off (43), but up to 60% too high where a mode is soft, and over three times too high in rutile.", "why_null": "The crystal has an unstable mode at 0 K, and so no static permittivity.", "pressure_at_this_lattice_GPa": 0.0, "static_permittivity": null, "electronic_permittivity": 5.81}, "structure": {"about": "As relaxed above. The first 120 atoms are the film's.", "cell_in_the_plane_A": [[4.038, 0.0], [0.0, 16.869]], "symbols": "O Ba Ti O O O Ba Ti O O O Ba Ti O O O Ba Ti O O O Ba Ti O O O Ba Ti O O O Ba Ti O O O Ba Ti O O O Ba Ti O O O Ba Ti O O O Ba Ti O O O Ba Ti O O O Ba Ti O O O Ba Ti O O O Ba Ti O O O Ba Ti O O O Ba Ti O O O Ba Ti O O O Ba Ti O O O Ba Ti O O O Ba Ti O O O Ba Ti O O O Ba Ti O O O Ba Ti O O Ti N Ti N Ti N Ti N Ti N Ti N Ti N Ti N Ti N Ti N Ti N Ti N Ti N Ti N Ti N Ti N Ti N Ti N Ti N Ti N Ti N Ti N Ti N Ti N Ti N Ti N Ti N Ti N Ti N Ti N Ti N Ti N Ti N Ti N Ti N Ti N Ti N Ti N Ti N Ti N", "positions_A": "2.02 4.17 38.99; 4.06 2.80 37.96; 2.07 16.64 37.73; 4.02 0.10 37.80; 2.01 1.54 36.51; 2.02 4.28 36.32; 0.04 16.84 34.98; 2.13 2.70 35.03; 3.99 2.81 35.03; 2.01 4.22 33.56; 2.02 1.40 33.64; 0.04 2.77 32.20; 2.11 -0.09 32.18; 4.00 -0.01 32.17; 2.01 1.41 30.76; 2.02 4.21 30.78; 0.04 -0.02 29.37; 2.09 2.76 29.40; 4.01 2.80 29.36; 2.03 4.21 27.95; 2.02 1.39 27.93; 0.02 2.79 26.58; 2.08 -0.02 26.59; 4.00 0.00 26.51; 2.01 1.40 25.06; 2.03 4.19 25.11; 0.02 -0.01 23.72; 2.06 2.82 23.82; 4.01 2.80 23.69; 2.01 4.22 22.28; 2.00 1.38 22.16; 0.02 2.81 20.95; 2.06 0.01 20.90; 3.97 16.86 20.74; 1.95 1.35 19.25; 2.01 4.21 19.48; 4.00 16.86 18.04; 2.10 2.95 18.23; 3.95 2.76 18.02; 1.93 4.14 16.74; 2.02 9.81 38.99; 4.06 8.43 37.97; 2.06 5.39 37.75; 4.02 5.73 37.81; 2.01 7.17 36.52; 2.02 9.90 36.32; 0.04 5.59 34.99; 2.13 8.32 35.04; 3.99 8.44 35.04; 2.01 9.85 33.56; 2.02 7.02 33.66; 0.04 8.39 32.21; 2.11 5.53 32.20; 4.00 5.62 32.19; 2.01 7.04 30.78; 2.02 9.84 30.78; 0.03 5.59 29.39; 2.09 8.38 29.43; 4.01 8.43 29.38; 2.02 9.85 27.94; 2.03 7.01 27.97; 0.02 8.42 26.61; 2.02 5.61 26.64; 4.06 5.61 26.56; 2.03 7.03 25.14; 2.03 9.84 25.13; 0.02 5.62 23.81; 2.03 8.42 23.86; 4.05 8.44 23.76; 2.02 9.86 22.28; 2.03 7.01 22.31; 0.03 8.44 21.05; 2.10 5.62 21.05; 4.00 5.62 20.88; 1.98 6.99 19.50; 1.95 9.96 19.41; 0.03 5.68 17.91; 2.11 8.39 18.39; 3.95 8.52 18.28; 1.91 7.64 16.71; 2.02 15.43 38.98; 4.06 14.05 37.96; 2.07 11.02 37.74; 4.02 11.35 37.81; 2.01 12.79 36.50; 2.02 15.52 36.31; 0.04 11.22 34.99; 2.13 13.95 35.03; 3.99 14.06 35.03; 2.01 15.47 33.55; 2.02 12.64 33.64; 0.05 14.02 32.20; 2.11 11.15 32.20; 4.00 11.24 32.18; 2.01 12.67 30.76; 2.02 15.47 30.76; 0.03 11.22 29.39; 2.10 14.00 29.40; 4.00 14.06 29.35; 2.01 15.47 27.90; 2.02 12.65 27.95; 0.03 14.05 26.57; 2.06 11.21 26.63; 4.02 11.26 26.55; 2.02 12.68 25.08; 2.01 15.46 25.05; 0.02 11.25 23.79; 2.07 14.04 23.79; 4.00 14.07 23.66; 1.99 15.48 22.13; 1.99 12.65 22.26; 0.01 14.07 20.92; 2.08 11.24 21.02; 3.98 11.27 20.87; 2.01 12.73 19.45; 1.95 15.48 19.15; 4.02 11.24 18.06; 2.08 13.91 18.11; 3.93 14.10 17.81; 1.94 12.44 16.79; 1.93 16.52 6.22; 3.95 16.52 6.00; 3.94 16.52 8.24; 1.93 16.52 8.23; 1.93 16.51 10.41; 3.94 16.52 10.39; 3.95 16.53 12.53; 1.93 16.52 12.54; 1.93 16.52 14.54; 3.95 16.54 14.81; 1.93 3.87 6.22; 3.95 3.87 6.00; 3.94 3.87 8.24; 1.93 3.87 8.23; 1.93 3.85 10.31; 3.94 3.87 10.36; 3.94 3.86 12.49; 1.92 3.88 12.48; 1.92 3.91 14.90; 3.94 3.89 14.60; 3.95 1.76 6.22; 1.93 1.76 6.00; 1.93 1.76 8.24; 3.95 1.76 8.23; 3.94 1.76 10.38; 1.93 1.75 10.38; 1.93 1.80 12.52; 3.94 1.76 12.51; 3.94 1.80 14.53; 1.93 1.79 14.74; 1.93 8.08 6.22; 3.95 8.09 6.00; 3.94 8.08 8.24; 1.93 8.08 8.23; 1.92 8.09 10.31; 3.94 8.09 10.35; 3.94 8.10 12.49; 1.92 8.08 12.48; 1.92 8.02 14.91; 3.94 8.06 14.60; 3.95 5.98 6.22; 1.93 5.98 6.00; 1.93 5.98 8.24; 3.95 5.98 8.23; 3.94 5.98 10.36; 1.92 5.97 10.34; 1.92 5.96 12.45; 3.94 5.98 12.43; 3.94 5.98 14.39; 1.92 5.97 14.55; 1.93 12.30 6.22; 3.95 12.30 6.00; 3.94 12.30 8.24; 1.93 12.30 8.23; 1.93 12.31 10.32; 3.94 12.30 10.38; 3.95 12.29 12.54; 1.93 12.29 12.52; 1.93 12.33 14.95; 3.95 12.28 14.65; 3.95 10.19 6.22; 1.93 10.20 6.00; 1.93 10.19 8.24; 3.95 10.19 8.23; 3.94 10.19 10.39; 1.93 10.20 10.38; 1.92 10.20 12.52; 3.94 10.19 12.50; 3.94 10.15 14.49; 1.92 10.16 14.73; 3.95 14.41 6.22; 1.93 14.41 6.00; 1.93 14.41 8.24; 3.95 14.41 8.23; 3.94 14.40 10.38; 1.93 14.41 10.38; 1.93 14.37 12.53; 3.95 14.41 12.53; 3.95 14.41 14.57; 1.93 14.42 14.72"}, "notes_on_the_results": {"warnings": ["In the film's middle, bonds have changed by 0.07 Å rms and the spacing by +0.3%. So it is no longer quite the named crystal."]}, "run_times": ["structure search with the learned potential PET-MAD and D3 (200 atoms): 433 s on 16 vCPUs (AMD EPYC).", "r²SCAN+rVV10 relaxation of the stack in our DFT code (200 atoms): 1,586 s on 32 vCPUs (AMD EPYC).", "r²SCAN+rVV10 gating of the stack with frozen ions in our DFT code, 2 runs (200 atoms): 895 to 924 s each on 32 vCPUs (AMD EPYC).", "r²SCAN+rVV10 dielectric response of the bulk crystal in our DFT code (5 atoms): 34 s on 16 vCPUs (AMD EPYC)."]}